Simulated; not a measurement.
{"formula": "Cr5Si3", "space_group": "I4/mcm", "property": "relaxed structure and ground state", "method": {"name": "r²SCAN", "program": "VASP 6.6.1", "in_general": "The crystal is relaxed with density functional theory in VASP, a plane-wave PAW code, using r²SCAN, a meta-GGA functional, with spin. DFT starts from a learned potential's guess (PET-MAD or PET-OMat) where that lies near the starting structure, and from the starting structure too where the guess goes far. A few collinear magnetic orders are tried wherever a moment survives, and the relaxation keeps the starting symmetry unless such an order lowers it. All this is at 0 K, for perfectly ordered crystals, without zero-point energy, spin–orbit coupling, a Hubbard U or long-range dispersion forces. VASP gives the energies, forces and stresses, and our own optimiser moves the atoms and the cell, with the stress corrected for the finite cutoff.", "caveats": ["In our tests r²SCAN made most magnetic metals' net moments too large, a few by over half. A weak moment can be several times too large, and even a large one may not be real.", "r²SCAN puts the magnetic metals Cr, Fe and Co too low in energy beside many of their compounds, so one that has been made can seem unstable, most of all where that element is among its competing phases. In our tests, the formation energies of CoSb, Co₂P, Zr₂Co, HfCo₂, FeGe, FeSi and Cr₃Si lay about 0.1 to 0.2 eV per atom above measured ones, but those of Pt's alloys with Cr or Fe (CrPt₃, FePt, FePt₃ and Fe₃Pt) lay about as far below."]}, "notes": ["r²SCAN puts the magnetic metals Cr, Fe and Co too low in energy beside many of their compounds, so one that has been made can seem unstable, most of all where that element is among its competing phases. In our tests, the formation energies of CoSb, Co₂P, Zr₂Co, HfCo₂, FeGe, FeSi and Cr₃Si lay about 0.1 to 0.2 eV per atom above measured ones, but those of Pt's alloys with Cr or Fe (CrPt₃, FePt, FePt₃ and Fe₃Pt) lay about as far below.", "In our tests r²SCAN made most magnetic metals' net moments too large, a few by over half. A weak moment can be several times too large, and even a large one may not be real."], "values": {"volume_Å3_per_atom": 12.21, "density_g_per_cm3": 5.85, "formation_energy_eV_per_atom": -0.189, "cohesive_energy_eV_per_atom": 4.11, "band_gap_eV": 0.0, "magnetic_order": "antiferromagnetic", "net_spin_moment_μB_per_formula_unit": 0.0, "largest_atomic_spin_moment_μB": 2.35}, "structure": {"cell": {"a": 9.175, "c": 4.64}, "sites": [["Cr", "4b", 0, 0.5, 0.25], ["Cr", "16k", 0.0781, 0.2262, 0], ["Si", "4a", 0, 0, 0.25], ["Si", "8h", 0.1646, 0.6646, 0]], "relaxed_in": "r²SCAN", "starting_structure": "a measured one from the Crystallography Open Database", "before_relaxation": {"space_group": "I4/mcm", "cell": {"a": 9.17, "c": 4.636}, "sites": [["Cr", "4b", 0, 0.5, 0.25], ["Cr", "16k", 0.075, 0.224, 0], ["Si", "4a", 0, 0, 0.25], ["Si", "8h", 0.165, 0.665, 0]]}}, "measured": ["Measured at an unlisted temperature: a = 9.170 Å and c = 4.636 Å (Dauben et al., Journal of Physical Chemistry 60, 443, 1956; COD 1527284). The relaxed volume is 0.2% larger. In the measured cell, the relaxed fractional coordinates put every atom within 0.04 Å of its measured place."], "notes_on_the_results": {"notes": ["Relaxed Cr₅Si₃: space group I4/mcm, 16 atoms in the primitive cell, 12.21 Å³ per atom, 5.85 g/cm³", "Neighbours: Cr1 has 10 Cr (2 at 2.32 and 8 at 2.86 Å) and 4 Si at 2.43 Å. Cr2 has 6 Si at 2.43 to 2.65 Å and 7 Cr at 2.54 to 3.01 Å. Si1 has 2 Si at 2.32 Å and 8 Cr at 2.48 Å. Si2 has 10 Cr (4 at 2.43, 2 at 2.44 and 4 at 2.65 Å).", "Formation energy: −0.189 eV per atom, from antiferromagnetic bcc Cr (space group Im-3m) and Si (space group Fd-3m).", "Cohesive energy: 4.11 eV per atom, from free atoms. The elements' own are Cr 3.47, Si 4.67.", "Magnetism: antiferromagnetic, with no net moment. Spins are opposed in all of the Cr2–Cr2 pairs at 2.54 Å and in all at 2.73 Å. The moments within atomic spheres, whose radii are about 0.4 of each atom's shortest bond and so grow with it, are Cr2 ±2.35 and ±1.28 μB.", "This is the lowest state found from 85 collinear starts (eight more did not converge). On one structure close to the final one, rougher runs with fewer k-points give the states these energies in meV per magnetic atom, by the share of pairs that are opposed: this order (all of Cr2–Cr2 at 2.54 Å, all at 2.73 Å and all at 3.01 Å), −118; all of Cr2–Cr2 at 2.54 Å, all at 2.73 Å and none at 3.01 Å, −83; none of Cr2–Cr2 at 2.54 Å, all at 2.73 Å and half at 3.01 Å, −79; all of Cr1–Cr1 at 2.32 Å, none of Cr2–Cr2 at 2.54 Å, all at 2.73 Å and none at 3.01 Å, −60; parallel, 0. With each relaxed and with the full k-points, this state lies 92 meV per magnetic atom below parallel spins. The list leaves out further states, from −66 up. The atoms that count as magnetic here are 4/5 of the Cr.", "This order strains the crystal by up to 0.6% and shifts atoms by up to 0.04 Å, which is averaged out in the structure above.", "Band gap (r²SCAN): none, so it is a metal. The density of states at the Fermi level, averaged over about 0.1 eV, is 0.52 per eV per atom."]}, "run_times": {"this_calculation": ["VASP, r²SCAN single point, 10 runs (16 atoms, light settings): from 5.1 min (24 k-points, spin-polarised) to 86 min (160 k-points, spin-polarised) on 4 vCPUs (AMD EPYC), summing to 4.4 h.", "VASP, r²SCAN single point, 81 runs (spin-polarised): from 4.4 min to 3.2 h (both of those: 16 atoms, 160 k-points, light settings) on 16 vCPUs, summing to 85 h.", "The learned potential PET-OMat, finite-difference Hessian to precondition DFT's relaxation, 14 runs (16 atoms): 9 to 16 s each on 4 vCPUs, summing to 2.8 min.", "VASP, r²SCAN relaxation, 7 runs (16 atoms, spin-polarised): from 13 min (160 k-points, 3 steps) to 2.4 h (144 k-points, 8 steps) on 16 vCPUs, summing to 8.2 h.", "VASP, r²SCAN relaxation, 7 runs (16 atoms, spin-polarised): from 10 min (288 k-points, 1 step) to 3.1 h (160 k-points, 5 steps) on 32 vCPUs (AMD EPYC), summing to 6.4 h.", "VASP, r²SCAN single point, with its SCF unconverged, 19 runs (16 atoms, 160 k-points, spin-polarised, light settings): 1.9 to 5.7 h each on 16 vCPUs, summing to 63 h.", "VASP, check of an input that wasn't run, unfinished, 11 runs: 2 to 3 s each on 16 vCPUs, summing to 26 s.", "VASP, r²SCAN single point with band energies (16 atoms, 288 k-points, bands at 183 k-points, spin-polarised): 34 min on 32 vCPUs (AMD EPYC).", "Together these used 2731 vCPU-hours."]}}